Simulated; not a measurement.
{"formula": "SmMoO4Br", "space_group": "P-1", "property": "elastic stiffness", "method": {"name": "r²SCAN, from the stresses under strains of about 1% with the atoms relaxed, at 0 K", "program": "our DFT code", "known_error": "In our tests of r²SCAN on semiconductors and insulators without moments, the bulk modulus was typically 6% from the measured one (167 crystals), and the shear modulus 4%, mostly too high (57)."}, "notes": ["The constants are the independent ones, in Voigt's notation, with x along a and y in the plane of a and b.", "The first three moduli are a polycrystal's, as Hill's means of Reuss's and Voigt's bounds, and they give the sound speeds and the Debye temperature. The hydrostatic bulk modulus is a single crystal's, in the limit of zero pressure. The minimum conductivity is Cahill's estimate of what vibrations alone would carry in the same solid fully disordered, at high temperature, and isn't the crystal's.", "An elastically stable crystal can still have unstable vibrations.", "With 4f held in the core, any softening from those electrons' order or their response to a strain is left out. In our tests on 19 such crystals of trivalent lanthanides, eight of them elements, the bulk modulus was typically 4% from the measured one.", "The remaining notes are on the crystal's structure and ground state.", "Sm is calculated as trivalent, with its 4f electrons held in the core, so their moment and levels are left out. Its PAW file is pslibrary's, regenerated with an added f projector that was set by agreement with VASP.", "Sm's empty 4f level may really lie below the conduction band, and narrow the gap.", "The gap in r²SCAN is usually too narrow, unless a real 4f level lies inside it."], "caution": "Some of these results are doubtful; see the notes after them.", "values": {"bulk_modulus_GPa": 56.6, "shear_modulus_GPa": 20.8, "young_modulus_GPa": 55.5, "poisson_ratio": 0.34, "elastically_stable": true, "elastic_constants_GPa": {"C11": 117, "C12": 27.7, "C13": 47.0, "C22": 137, "C23": 24.2, "C33": 116, "C44": 8.8, "C55": 28.4, "C66": 10.4, "C14": 3.7, "C15": 4.6, "C16": -6.0, "C24": 5.6, "C25": -1.8, "C26": -4.0, "C34": 10.4, "C35": 4.9, "C36": -8.4, "C45": -0.2, "C46": 2.5, "C56": 1.4}, "density_g_per_cm3": 5.02, "hydrostatic_bulk_modulus_GPa": 50.1, "bulk_modulus_bounds_GPa": [50.1, 63.0], "shear_modulus_bounds_GPa": [14.0, 27.6], "universal_anisotropy_index": 5.1, "bulk_over_shear_modulus": 2.73, "young_moduli_along_x_y_z_GPa": [94.4, 125, 78.9], "linear_compressibilities_along_x_y_z_per_TPa": [5.42, 6.08, 8.46], "longitudinal_sound_speed_km_per_s": 4.1, "transverse_sound_speed_km_per_s": 2.03, "mean_sound_speed_km_per_s": 2.28, "debye_temperature_K": 257, "minimum_lattice_thermal_conductivity_W_per_m_K": 0.65}, "structure": {"cell": {"a": 6.916, "b": 7.337, "c": 11.203, "alpha": 106.56, "beta": 107.13, "gamma": 92.11}, "sites": [["Sm", "2i", 0.1025, 0.3569, 0.2319], ["Sm", "2i", 0.1409, 0.1241, 0.7312], ["Mo", "2i", 0.2353, 0.8176, 0.1341], ["Mo", "2i", 0.2745, 0.5878, 0.6313], ["O", "2i", 0.1105, 0.0229, 0.1816], ["O", "2i", 0.1246, 0.6598, 0.1999], ["O", "2i", 0.1627, 0.794, 0.6991], ["O", "2i", 0.1751, 0.7312, 0.9634], ["O", "2i", 0.1791, 0.5055, 0.4593], ["O", "2i", 0.1923, 0.4253, 0.7032], ["O", "2i", 0.4605, 0.3691, 0.322], ["O", "2i", 0.4994, 0.8663, 0.2068], ["Br", "2i", 0.2444, 0.0252, 0.4839], ["Br", "2i", 0.3041, 0.2846, 0.0194]], "relaxed_in": "r²SCAN", "starting_structure": "a calculated one from the Materials Project"}, "ground_state": {"method": "r²SCAN", "program": "our DFT code", "energy_above_hull_meV_per_atom": 0, "magnetic_order_without_4f_moments": "none"}, "notes_on_the_results": {"notes": ["The crystal is so anisotropic that its polycrystal's shear modulus, and what follows from that, is only a rough guide."]}, "run_times": {"this_property": ["Our DFT code, r²SCAN relaxation in a fixed cell for the elastic constants, 13 runs (28 atoms, 48 k-points): from 30 s (3 steps) to 94 s (7 steps) on 16 vCPUs, summing to 11 min."]}}